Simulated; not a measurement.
{"formula": "CaMn3O6", "space_group": "P2_1/c", "property": "Bader charges", "method": {"name": "r²SCAN+U (U = 1.7 eV on Mn), with Bader's analysis of the density", "program": "our DFT code", "known_error": "In our tests on over 100 crystals, our DFT code's and VASP's mean charges of an element differed by 0.01 e in the median, and by about 0.3 e at most, in perchlorates, where our DFT code's match a calculation with all the electrons."}, "notes": ["Sites are numbered by element in the order of the structure's list, and are given only where an element's atoms differ by 0.05 e or more.", "A Bader charge is not an oxidation state: in a salt it's usually smaller, and in an alloy it also counts how the atoms share the space.", "Our own script averages the atoms' charges, and gives any maximum of the density on a bond between two like atoms of a non-metal or metalloid to those atoms.", "The remaining notes are on the crystal's structure and ground state.", "In our tests on oxides, the gap in r²SCAN with a U missed measured ones by 0.5 eV on average, and was about as often too wide as too narrow.", "r²SCAN+U can choose the wrong magnetic order, or give one to a crystal that really has none."], "structure": {"cell": {"a": 8.514, "b": 11.345, "c": 10.715, "beta": 122.59}, "sites": [["Ca", "4e", 0.0531, 0.1665, 0.2457], ["Ca", "4e", 0.4433, 0.1654, 0.2439], ["Mn", "4e", 0.0306, 0.0941, 0.9197], ["Mn", "4e", 0.0416, 0.6164, 0.9413], ["Mn", "4e", 0.294, 0.1057, 0.568], ["Mn", "4e", 0.3082, 0.5954, 0.5846], ["Mn", "4e", 0.3685, 0.6175, 0.9263], ["Mn", "4e", 0.3602, 0.0966, 0.9089], ["O", "4e", 0.0381, 0.0807, 0.4274], ["O", "4e", 0.1024, 0.645, 0.7873], ["O", "4e", 0.0994, 0.692, 0.5266], ["O", "4e", 0.1609, 0.0251, 0.1171], ["O", "4e", 0.1733, 0.5216, 0.3907], ["O", "4e", 0.2101, 0.1686, 0.6912], ["O", "4e", 0.2276, 0.196, 0.9682], ["O", "4e", 0.2992, 0.5827, 0.0645], ["O", "4e", 0.3701, 0.0913, 0.4249], ["O", "4e", 0.4316, 0.7012, 0.538], ["O", "4e", 0.4461, 0.649, 0.7903], ["O", "4e", 0.4991, 0.5101, 0.3695]], "relaxed_in": "r²SCAN+U (U = 1.7 eV on Mn)", "starting_structure": "a measured one from the Crystallography Open Database"}, "values": {"mean_charges_e": {"Ca": 1.61, "Mn": 1.87, "O": -1.2}, "charges_of_unlike_sites_e": {"Mn1": 1.98, "Mn2": 1.82, "Mn3": 1.79, "Mn4": 1.97, "Mn5": 1.82, "Mn6": 1.83, "O1": -1.21, "O2": -1.23, "O3": -1.15, "O4": -1.17, "O5": -1.15, "O6": -1.28, "O7": -1.19, "O8": -1.22, "O9": -1.27, "O10": -1.15, "O11": -1.23, "O12": -1.19}, "mean_basin_volumes_Å3": {"Ca": 11.4, "Mn": 7.6, "O": 12.4}}, "ground_state": {"method": "r²SCAN+U", "program": "our DFT code", "energy_above_hull_meV_per_atom": 5, "magnetic_order": "antiferromagnetic"}, "run_times": {"this_property": ["Our DFT code, r²SCAN+U single point with Bader charges (160 atoms, 24 k-points, spin-polarised): 11 min on 32 vCPUs (AMD EPYC)."]}}